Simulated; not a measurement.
{"material": "amorphous SiO₂/largely crystalline HfO₂ with an oxide layer of 75% Ge and 25% Gd", "family": "dipole layers between amorphous silica and largely crystalline hafnia", "design": {"dopant": "Gd", "codopant": "Ge", "share": 75}, "added_cations_1e14_per_cm2": {"Gd": 1.81, "Ge": 5.44}, "method": "Learned potentials made this structure. NEP89 quenched the two films, and PET-MAD relaxed them, and then, with every mass set to 25 u, melted the middle of the stack at 5000 K, held it at 3200 K for 4.5 ps, cooled it to 1400 K in 9 ps and then to 100 K, and relaxed it. r²SCAN in VASP at 420 eV (PAW, Γ point, dipole correction) then relaxed it for up to 12 steps, towards 0.12 eV/Å. Atoms tagged 0 stayed where the potentials put them, and those tagged 2 moved as one body. A threshold shift is the vacuum step of a blank, which is the same stack with a layer of HfO₂, less this stack's. The learned potential is poor for open 4f shells, so it melted Y in place of Gd, and only the DFT relaxation tells the two apart. There Gd is trivalent, with its 4f electrons held in the core, so their levels are left out of the gap. Our DFT code has no PAW file of Eu, Gd or Yb with 4f in the core, so VASP calculated these cells. The undoped ones are our DFT code's.", "check_against_measurements": "This method missed its check: for six elements, differences between mean shifts were 0.32 V off, where 0.25 was allowed and predicting no change gives 0.44. That supports a large change's direction, and not its size. The other quantities are unchecked. Measured with Gd alone, in other stacks: about −0.35 V from a cap of unknown dose, though +0.11 V without the gate's silicon overlayer (Caraveo-Frescas et al., Applied Physics Letters, 2012). No measured shift was compared for Ge.", "limits": "There is no silicon channel, gate metal or fixed charge, and the layer was put at the interface by hand. The potentials have no explicit long-range electrostatics. PET-MAD's energies favour large dipoles more than r²SCAN's do, so it probably exaggerates differences between layers. The slab's free faces can set its gap. The melt's height is fixed by an assumed volume for each oxide, which the added thickness mostly repeats.", "note": "This is one small glass. Its step scatters from glass to glass by 0.6 to 1.2 V, depending on the layer, so only the mean of many is a prediction. A state's shares are of its weight inside VASP's PAW spheres, and another division would give other shares.", "zero_of_the_shifts": "The blank only adds HfO₂ to HfO₂, which should shift nothing, yet its vacuum step lies 0.26 ± 0.05 V from that of the stack with no layer, for an unknown cause. So the zero of these shifts is unsure by about that much, and those from the blank were mostly more negative than the measured ones. This layer's mean shift is negative from the blank and positive from the stack with no layer, so the calculation doesn't show which way it moves a threshold.", "threshold_shift_of_all_cells_V": {"mean": -0.176, "standard_error": 0.08, "cells": 125, "mean_from_the_stack_with_no_layer": 0.092}, "r2SCAN": {"vacuum_step_hafnia_less_silica_eV": -1.224, "slab_gap_eV": 4.108, "highest_filled_state_shares": {"O": 0.97, "Si": 0.01, "Hf": 0.0, "Gd": 0.01, "Ge": 0.01}, "lowest_empty_state_shares": {"O": 0.32, "Si": 0.0, "Hf": 0.42, "Gd": 0.0, "Ge": 0.25}, "threshold_shift_V": -0.193, "largest_force_left_eV_per_angstrom": 0.142, "dopants": {"Gd": {"effective_coordination_number": 5.34, "oxygen_bond_angstrom": 2.295, "share_of_its_oxygens_on_Si": 0.64, "share_of_its_oxygens_on_Hf": 0.36}, "Ge": {"effective_coordination_number": 4.35, "oxygen_bond_angstrom": 1.795, "share_of_its_oxygens_on_Si": 0.25, "share_of_its_oxygens_on_Hf": 0.67}}, "Si_O_Si_bridges": 43, "oxygens_on_one_Si": 10, "O_O_bonds": 0}, "structure_from_the_learned_potentials": {"cell_angstrom": [10.5, 10.5, 29.0], "elements": "O O O O O O Si O O O O O Si Si O O Si O O Si O O Si Si O O O Si O Si Si O O O O O Si O O O Si O O Si Si Si O Si Si Si Si Si O O Si Si O O O O O Si O O Si O O O O O O O Hf O Hf Hf O Hf Hf Hf O Hf O O O O O O O Hf Hf O Hf Hf O O O O Hf O O O Hf O O O O Hf O O O O O Hf O O O Hf Hf Hf O Hf O O O Hf Hf O O O O O O O O O O Hf Hf O O O Hf O Gd O O Gd O O O Ge O O O O Ge O O O O Ge Ge O O Ge Ge", "tags": "11011101000011110100001111110101011001101010001011111001111110011000000121112121222212212121211121221121211211122111211112222122112212222121112211111111111111111111111", "positions_angstrom": [[8.085, 3.94, 11.452], [5.47, 2.496, 14.928], [5.738, 10.232, 6.206], [4.04, 4.981, 10.25], [10.238, 8.358, 11.931], [4.463, 2.46, 9.996], [6.43, 6.566, 7.434], [1.405, 6.37, 11.71], [1.25, 0.537, 7.319], [0.655, 1.933, 5.199], [3.642, 8.702, 6.644], [6.142, 5.999, 8.956], [7.677, 0.122, 12.707], [4.822, 6.362, 9.887], [10.08, 1.186, 8.904], [3.51, 8.852, 12.67], [0.728, 7.141, 7.835], [2.159, 1.661, 9.445], [9.621, 7.134, 5.288], [8.644, 1.46, 8.173], [10.139, 5.967, 7.592], [3.02, 0.403, 5.526], [3.899, 3.585, 11.049], [1.167, 2.18, 11.937], [5.805, 7.756, 13.592], [10.238, 2.369, 11.164], [7.587, 6.461, 12.037], [9.808, 8.883, 13.404], [0.461, 9.756, 5.093], [4.406, 7.443, 12.778], [0.999, 1.764, 8.356], [6.644, 4.647, 13.69], [2.16, 6.698, 7.183], [0.597, 7.282, 9.428], [7.79, 1.348, 11.682], [4.944, 6.432, 6.72], [1.363, 0.512, 5.702], [8.052, 2.439, 9.345], [7.319, 9.199, 11.988], [7.773, 0.113, 7.947], [3.719, 1.121, 9.471], [8.379, 9.39, 5.777], [9.209, 4.969, 13.537], [7.14, 9.61, 6.834], [4.124, 10.233, 6.583], [3.674, 7.267, 7.355], [6.514, 0.373, 13.811], [10.28, 2.947, 6.183], [0.891, 7.664, 10.964], [7.259, 7.816, 12.869], [2.842, 9.823, 11.558], [8.594, 2.513, 10.897], [0.96, 2.542, 13.482], [0.056, 8.493, 7.24], [9.87, 8.713, 5.787], [5.365, 0.928, 14.803], [0.56, 9.083, 14.455], [1.886, 8.926, 10.676], [3.085, 4.08, 17.881], [1.88, 0.623, 12.126], [2.268, 3.334, 11.425], [9.252, 5.818, 6.236], [8.962, 2.128, 6.721], [4.997, 7.169, 11.262], [7.821, 4.976, 12.665], [9.746, 4.379, 5.592], [3.961, 7.389, 8.95], [6.796, 8.162, 7.497], [7.65, 5.815, 6.642], [4.055, 0.388, 8.077], [0.745, 3.134, 7.499], [3.951, 0.036, 10.641], [5.272, 6.819, 22.376], [6.749, 4.733, 18.293], [5.392, 0.495, 18.56], [8.504, 5.833, 18.411], [5.272, 2.935, 23.85], [7.132, 8.563, 19.81], [3.522, 4.231, 23.48], [1.621, 0.744, 18.259], [1.772, 2.936, 23.852], [7.024, 9.482, 23.477], [0.022, 0.452, 22.091], [7.022, 2.981, 21.895], [8.947, 7.163, 19.933], [5.275, 8.187, 23.848], [5.272, 0.127, 23.902], [4.243, 9.272, 17.94], [3.52, 2.98, 21.895], [1.51, 7.817, 15.921], [3.522, 9.481, 23.477], [1.266, 1.745, 16.328], [7.02, 4.231, 23.48], [10.452, 3.498, 19.896], [2.213, 5.935, 16.485], [1.794, 7.146, 20.196], [3.522, 0.453, 22.088], [6.912, 1.907, 18.328], [8.77, 6.817, 22.378], [0.026, 8.232, 21.891], [8.876, 9.654, 20.067], [8.735, 1.889, 20.233], [0.023, 9.479, 23.479], [1.693, 1.839, 20.132], [3.524, 5.704, 22.091], [0.803, 7.603, 17.844], [5.22, 1.867, 20.24], [1.772, 6.817, 22.375], [8.875, 1.307, 16.482], [10.423, 2.275, 18.301], [5.411, 0.168, 16.296], [8.773, 8.186, 23.849], [8.772, 0.128, 23.907], [6.888, 3.242, 19.789], [10.294, 3.978, 15.783], [1.84, 4.381, 20.068], [0.023, 2.979, 21.898], [8.674, 0.68, 18.543], [0.15, 8.613, 19.644], [3.438, 3.038, 19.72], [2.143, 9.94, 16.542], [5.274, 1.568, 22.377], [3.524, 8.23, 21.893], [1.772, 5.377, 23.903], [5.272, 5.377, 23.904], [1.836, 5.808, 18.575], [1.772, 1.567, 22.379], [8.774, 2.936, 23.852], [3.859, 6.613, 18.508], [10.461, 5.048, 18.456], [8.769, 5.377, 23.906], [7.021, 5.703, 22.09], [2.012, 9.642, 19.594], [7.026, 8.232, 21.892], [1.772, 8.186, 23.846], [7.025, 0.455, 22.09], [1.773, 0.127, 23.905], [3.657, 8.385, 19.728], [0.021, 4.231, 23.482], [3.564, 1.468, 18.299], [5.386, 7.093, 20.346], [8.604, 4.401, 19.961], [8.774, 1.569, 22.381], [0.02, 5.704, 22.092], [1.745, 5.028, 13.272], [10.422, 10.116, 18.21], [3.832, 0.332, 14.55], [1.648, 0.653, 14.517], [8.536, 7.975, 13.925], [5.031, 4.412, 19.916], [3.125, 3.836, 14.723], [5.471, 5.916, 18.94], [7.138, 9.891, 18.27], [5.061, 5.046, 15.765], [3.445, 8.091, 15.443], [8.699, 6.158, 16.436], [5.039, 4.057, 14.178], [6.802, 7.134, 18.383], [3.64, 6.16, 13.351], [5.311, 9.643, 20.113], [4.613, 3.53, 12.478], [9.606, 5.483, 15.165], [3.435, 4.682, 16.248], [0.515, 6.443, 14.694], [9.193, 10.414, 13.322], [10.161, 2.428, 16.49], [3.902, 9.591, 16.198]]}, "structure_after_r2SCAN": {"cell_angstrom": [10.5, 10.5, 29.0], "elements": "O O O O O O Si O O O O O Si Si O O Si O O Si O O Si Si O O O Si O Si Si O O O O O Si O O O Si O O Si Si Si O Si Si Si Si Si O O Si Si O O O O O Si O O Si O O O O O O O Hf O Hf Hf O Hf Hf Hf O Hf O O O O O O O Hf Hf O Hf Hf O O O O Hf O O O Hf O O O O Hf O O O O O Hf O O O Hf Hf Hf O Hf O O O Hf Hf O O O O O O O O O O Hf Hf O O O Hf O Gd O O Gd O O O Ge O O O O Ge O O O O Ge Ge O O Ge Ge", "tags": "11011101000011110100001111110101011001101010001011111001111110011000000121112121222212212121211121221121211211122111211112222122112212222121112211111111111111111111111", "positions_angstrom": [[8.44, 4.187, 11.342], [5.913, 2.758, 14.776], [5.738, 10.232, 6.206], [4.094, 5.076, 10.285], [10.549, 8.464, 11.968], [4.54, 2.56, 9.868], [6.43, 6.566, 7.434], [1.649, 6.432, 11.658], [1.25, 0.537, 7.319], [0.655, 1.933, 5.199], [3.642, 8.702, 6.644], [6.142, 5.999, 8.956], [8.007, 0.329, 12.676], [4.87, 6.432, 9.897], [10.085, 1.156, 8.9], [3.698, 8.979, 12.662], [0.728, 7.141, 7.835], [2.197, 1.689, 9.413], [9.621, 7.134, 5.288], [8.644, 1.46, 8.173], [10.139, 5.967, 7.592], [3.02, 0.403, 5.526], [4.032, 3.642, 10.995], [1.321, 2.254, 11.883], [6.082, 7.95, 13.49], [10.428, 2.474, 11.069], [7.938, 6.735, 11.934], [10.124, 9.075, 13.402], [0.461, 9.756, 5.093], [4.65, 7.595, 12.761], [0.999, 1.764, 8.356], [6.806, 4.918, 13.38], [2.16, 6.698, 7.183], [0.665, 7.333, 9.431], [7.999, 1.599, 11.71], [4.944, 6.432, 6.72], [1.363, 0.512, 5.702], [8.149, 2.537, 9.315], [7.604, 9.431, 11.933], [7.773, 0.113, 7.947], [3.776, 1.201, 9.43], [8.379, 9.39, 5.777], [9.427, 5.212, 13.53], [7.14, 9.61, 6.834], [4.124, 10.233, 6.583], [3.674, 7.267, 7.355], [6.93, 0.526, 13.86], [10.28, 2.947, 6.183], [1.1, 7.723, 10.931], [7.554, 8.048, 12.806], [3.005, 9.901, 11.522], [8.79, 2.696, 10.83], [1.16, 2.658, 13.432], [0.056, 8.493, 7.24], [9.87, 8.713, 5.787], [5.775, 1.192, 14.756], [0.856, 9.319, 14.478], [2.118, 8.963, 10.604], [3.538, 4.421, 17.849], [2.022, 0.688, 12.081], [2.429, 3.372, 11.368], [9.252, 5.818, 6.236], [8.962, 2.128, 6.721], [5.151, 7.291, 11.219], [8.112, 5.231, 12.536], [9.746, 4.379, 5.592], [3.961, 7.389, 8.95], [6.796, 8.162, 7.497], [7.65, 5.815, 6.642], [4.055, 0.388, 8.077], [0.745, 3.134, 7.499], [4.092, 0.171, 10.631], [5.801, 7.229, 22.29], [7.271, 5.11, 18.243], [5.896, 0.858, 18.484], [9.026, 6.194, 18.404], [5.8, 3.345, 23.763], [7.636, 8.954, 19.736], [4.051, 4.641, 23.393], [2.126, 1.112, 18.207], [2.301, 3.346, 23.766], [7.552, 9.892, 23.391], [0.551, 0.862, 22.005], [7.551, 3.391, 21.809], [9.462, 7.545, 19.895], [5.804, 8.597, 23.761], [5.801, 0.537, 23.815], [4.73, 9.602, 17.9], [4.049, 3.39, 21.808], [1.904, 8.076, 15.871], [4.051, 9.891, 23.391], [1.782, 2.078, 16.274], [7.549, 4.641, 23.393], [10.976, 3.861, 19.819], [2.626, 6.226, 16.428], [2.311, 7.529, 20.125], [4.051, 0.863, 22.001], [7.416, 2.276, 18.267], [9.299, 7.227, 22.291], [0.554, 8.642, 21.805], [9.375, 10.029, 19.985], [9.271, 2.266, 20.152], [0.551, 9.889, 23.392], [2.199, 2.228, 20.062], [4.052, 6.114, 22.004], [1.252, 7.945, 17.795], [5.74, 2.252, 20.167], [2.301, 7.227, 22.289], [9.386, 1.668, 16.427], [10.946, 2.658, 18.22], [5.814, 0.515, 16.279], [9.302, 8.596, 23.762], [9.301, 0.538, 23.82], [7.389, 3.618, 19.71], [10.826, 4.32, 15.627], [2.355, 4.758, 20.018], [0.552, 3.389, 21.811], [9.177, 1.055, 18.473], [0.662, 9.003, 19.583], [3.951, 3.407, 19.656], [2.576, 10.225, 16.535], [5.802, 1.978, 22.29], [4.052, 8.64, 21.806], [2.301, 5.787, 23.816], [5.801, 5.787, 23.818], [2.334, 6.164, 18.537], [2.301, 1.977, 22.293], [9.302, 3.346, 23.766], [4.343, 6.971, 18.442], [10.972, 5.405, 18.413], [9.297, 5.787, 23.819], [7.55, 6.113, 22.003], [2.518, 10.009, 19.533], [7.555, 8.642, 21.806], [2.301, 8.596, 23.76], [7.554, 0.865, 22.003], [2.302, 0.537, 23.818], [4.156, 8.752, 19.667], [0.55, 4.641, 23.395], [4.067, 1.821, 18.258], [5.885, 7.476, 20.269], [9.114, 4.756, 19.887], [9.303, 1.979, 22.294], [0.549, 6.114, 22.005], [1.979, 5.118, 13.282], [10.936, 10.508, 18.185], [4.258, 0.566, 14.496], [2.041, 0.857, 14.491], [8.804, 8.214, 13.905], [5.53, 4.78, 19.823], [3.467, 4.0, 14.721], [5.978, 6.298, 18.858], [7.641, 10.274, 18.204], [5.442, 5.275, 15.622], [3.838, 8.374, 15.409], [9.139, 6.461, 16.424], [5.303, 4.267, 14.042], [7.335, 7.508, 18.345], [3.91, 6.303, 13.366], [5.816, 10.019, 20.031], [4.768, 3.578, 12.413], [9.956, 5.787, 15.1], [3.836, 4.948, 16.181], [0.871, 6.73, 14.617], [9.543, 10.608, 13.209], [10.681, 2.79, 16.408], [4.325, 9.875, 16.169]]}, "run_times": ["melt and quench of 2 cells with the learned potential PET-MAD, 64 runs (167 atoms): 2,115 to 6,260 s each on 4 vCPUs (AMD EPYC, Intel Xeon).", "r²SCAN relaxation in VASP, 127 runs (167 atoms): 898 to 16,058 s each on 16 vCPUs (AMD EPYC, Intel Xeon).", "HSE06 single point in VASP, 4 runs (167 atoms): 1,691 to 2,529 s each on 16 vCPUs (AMD EPYC).", "r²SCAN relaxation in VASP, with no result as it passed its time limit: 24,004 s on 16 vCPUs (AMD EPYC)."]}